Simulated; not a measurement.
{"formula": "K5CaTaP4", "space_group": "Cc", "property": "relaxed structure and formation energy", "method": {"name": "r²SCAN+rVV10", "program": "dft"}, "notes": ["A learned potential took the relaxation's first steps, and DFT finished it. No distortion of lower symmetry was looked for, except any that an order of spins or orbitals brings, so the crystal may be unstable against one.", "The values with spin–orbit coupling rest on a further run, with no atom moved. All the others leave it out.", "The hull is built from a list of measured and predicted phases of these elements, in the same method. Most of those were relaxed by a learned potential and then loosely by DFT, which in a few left the potential's cell as it was.", "In our tests the cohesive energies of 22 transition metals missed by 0.4 eV per atom on average, and a compound carries its elements' errors in proportion.", "A label such as K1 counts that element's sites, in the structure's order.", "Our list of phases has no other structure of this formula, so none was compared.", "The gap in r²SCAN+rVV10 is typically 20 to 30% too narrow, by our tests."], "structure": {"cell": {"a": 10.007, "b": 17.415, "c": 7.503, "beta": 94.18}, "sites": [["K", "4a", 0, 0.0284, 0], ["K", "4a", 0.0062, 0.3612, 0.3111], ["K", "4a", 0.231, 0.4287, 0.7615], ["K", "4a", 0.2924, 0.068, 0.3425], ["K", "4a", 0.2972, 0.2643, 0.4978], ["Ca", "4a", 0.1997, 0.2353, 0.0059], ["Ta", "4a", 0.0035, 0.1717, 0.6047], ["P", "4a", -0.0017, 0.3004, 0.7164], ["P", "4a", 0.0241, 0.1738, 0.2885], ["P", "4a", 0.1965, 0.109, 0.745], ["P", "4a", 0.2971, 0.3897, 0.1695]], "relaxed_in": "r²SCAN+rVV10", "before_relaxation": {"source": "a guess, made by putting other elements into another crystal's structure, and relaxing or resizing it with learned potentials", "space_group": "Cc", "cell": {"a": 10.084, "b": 17.518, "c": 7.535, "beta": 94.09}, "sites": [["K", "4a", 0, 0.0294, 0], ["K", "4a", 0.0062, 0.3602, 0.3147], ["K", "4a", 0.2274, 0.4304, 0.7716], ["K", "4a", 0.2906, 0.0695, 0.3432], ["K", "4a", 0.2982, 0.2649, 0.4997], ["Ca", "4a", 0.1991, 0.2353, 0.0039], ["Ta", "4a", 0.0043, 0.1718, 0.6058], ["P", "4a", 0.0006, 0.2997, 0.72], ["P", "4a", 0.0238, 0.1738, 0.2903], ["P", "4a", 0.1963, 0.1098, 0.7471], ["P", "4a", 0.2995, 0.3886, 0.1736]]}}, "values": {"formation_energy_eV_per_atom": -0.763, "energy_above_hull_meV_per_atom": 0, "cohesive_energy_eV_per_atom": 3.43, "band_gap_eV": 1.55, "gap_is_direct": false, "least_direct_gap_eV": 1.64, "density_g_per_cm3": 2.75, "volume_Å3_per_atom": 29.64, "magnetic_order": "none", "formation_energy_with_spin_orbit_eV_per_atom": -0.762, "band_gap_with_spin_orbit_eV": 1.54, "least_direct_gap_with_spin_orbit_eV": 1.64, "dimensions_of_bonding": 3, "is_polar": true, "nearest_neighbours_Å": {"Ta–P": 2.39, "Ca–P": 2.94, "K–P": 3.15}, "neighbours": {"K1": "6 P at 3.17 to 3.88 Å, 6 K at 3.52 to 3.88 Å and 2 Ta at 3.57 and 3.88 Å", "K2": "4 P at 3.15 to 3.27 Å [KP₄, with angles of 74 to 146°]", "K3 and K4": "4 P at 3.16 to 3.43 Å [KP₄, with angles of 73 to 142°]", "K5": "6 P at 3.22 to 3.57 Å, 1 Ta at 3.50 Å and 3 K (1 at 3.56, 1 at 3.57 and 1 at 3.61 Å)", "Ca": "5 P at 2.94 to 3.33 Å [CaP₅ square pyramid]", "Ta": "4 P (2 at 2.39, 1 at 2.40 and 1 at 2.41 Å) [TaP₄ tetrahedron]", "P1": "1 Ta at 2.39 Å, 2 Ca at 3.07 and 3.33 Å and 5 K at 3.22 to 3.57 Å", "P2": "1 Ta at 2.40 Å, 1 Ca at 3.05 Å and 7 K (6 at 3.22 to 3.43 and 1 at 3.88 Å)", "P3 and P4": "1 Ta at 2.39 to 2.41 Å, 1 Ca at 2.94 to 3.08 Å and 6 K at 3.15 to 3.53 Å"}, "shortest_distances_of_other_pairs_Å": {"Ca–Ta": 3.48, "K–Ca": 3.78}, "lowest_mixture_of_other_formulas": [{"formula": "K7TaP4", "space_group": "Pmn2_1", "share_of_atoms": 0.779, "formation_energy_eV_per_atom": -0.597, "structure_is_by_analogy": true}, {"formula": "Ca5P4", "space_group": "Cmce", "share_of_atoms": 0.117, "formation_energy_eV_per_atom": -1.342, "structure_is_by_analogy": true}, {"formula": "CaP", "space_group": "P-62m", "share_of_atoms": 0.052, "formation_energy_eV_per_atom": -1.288, "structure_is_from": "the Materials Project"}, {"formula": "TaP", "space_group": "I4_1md", "share_of_atoms": 0.052, "formation_energy_eV_per_atom": -1.046, "structure_is_from": "the Materials Project"}], "energy_above_that_mixture_meV_per_atom": -19}, "notes_on_the_results": {"notes": ["Through its 5 P, Ca shares edges with 2 Ta, and corners with 2 Ca (Ca–P–Ca 142°) and 1 Ta. Through its 4 P, Ta shares edges with 2 Ca, and a corner with 1 Ca. That count leaves out K.", "The formation energy is relative to bcc K, fcc Ca, bcc Ta and black P (measured enthalpies usually start from red P or else from white P, which lies higher).", "The relaxed crystal is itself among the listed phases, one built by analogy with a form of K₅BaTaP₄.", "No moments survive from a start with parallel spins.", "The band gap is indirect, from a point near k = (0.26, 0.02, −0.51) to the zone-boundary point k = (0, 1, 0). The least direct gap lies at the zone-boundary point k = (0, 1, 0). Here k is in the reciprocal axes of the conventional cell."], "on_the_method": {"known_error": "On compounds with a large volume per atom in our tests, it missed measured formation enthalpies by 0.06 eV per atom and volumes by 1.7% on average. Its competing phases and elements may have used any of our builds. Put on one zero, their energies agreed within 0.13 meV per atom in nine of ten, but about one magnetic run in fifty ended in another state."}}, "run_times": {"relaxation_and_ground_state": ["The learned potential PET-MAD, first guess at the structure, which DFT may not use (22 atoms): 14 s on 4 vCPUs (AMD EPYC).", "r²SCAN+rVV10 single point, 2 runs (22 atoms): 11 s (16 k-points, spin-polarised) and 20 s (72 k-points) on 16 vCPUs (AMD EPYC).", "r²SCAN+rVV10 single point (22 atoms, 12 k-points): 23 s on 4 vCPUs (Intel Xeon).", "r²SCAN+rVV10 relaxation (22 atoms, 16 k-points, 5 steps): 10 s on 16 vCPUs (AMD EPYC).", "r²SCAN+rVV10 single point with band energies, 3 runs (22 atoms, 16 k-points): from 10 s (bands at 17 k-points) to 16 s (bands at 43 k-points) on 16 vCPUs (AMD EPYC), summing to 41 s.", "r²SCAN+rVV10+SOC single point with band energies (22 atoms, 12 k-points, bands at 11 k-points): 57 s on 16 vCPUs (Intel Xeon).", "Together these used 40 vCPU-minutes."]}}